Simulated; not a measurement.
{"material": "amorphous Nb₀.₆Si₀.₄O₁.₉₇N₀.₂₂ on GaN", "family": "amorphous insulators on GaN and silicon carbide", "design": {"channel": "GaN", "host": "Nb", "guest": "Si", "share": 0.4, "nitrogen": 0.1}, "what": "one periodic stack of amorphous Nb₀.₆Si₀.₄O₁.₉₇N₀.₂₂ and GaN(0001), with two interfaces", "formula": "Ga120Nb21H18N129O76Si14", "method": "Quenched from the melt with the learned potential PET-MAD, and partly relaxed in r²SCAN with the channel's inner planes held. The barriers use this stack's line-up, HSE06 edges for the channel, and dielectric-dependent PBE0 edges for the vibrating glass. The channel is two mirrored halves, whose backs are capped with hydrogen and face each other across a gap.", "check_against_measurements": {"summary": "Barriers for holes were compared with 18 photoemission values from three groups, mostly of simple oxides on GaN. A change of insulator within one group's values was 0.63 eV off, against 1.03 eV for predicting no change, but among the metal oxides alone it was hardly better than predicting no change. Barriers for electrons failed the same check (1.6 eV off, no better than no change), and oxynitrides, the interface's own dipole and the other properties are unchecked.", "properties": {"barrier for holes": {"bar": "missed, with an error in a change of 0.63 eV, where 0.5 was allowed and predicting no change gives 1.03", "least_change_taken_as_resolved": "0.65 eV"}}, "failed": {"barrier for electrons": "an error in a change of 1.63 eV, against a bar of 0.50 and 1.60 for predicting no change"}}, "known_limit": "Against 12 measured cases on GaN and SiC, ten of this method's conduction edges were within about 0.8 eV, as often high as low. MgO's was about 3 eV too low, and that of an oxide of Al and Ti 1.5 eV too high. So a change in the barrier for electrons between insulators was no better than predicting none.", "caveats": ["By our own rule, a cell is partly crystallised if its cations' strongest Bragg peak is over half a perfect crystal's. Glassy ones have 0.15 to 0.4 of it, and some lie between.", "The hybrid's gaps of these glasses can miss those of real films by about 2 eV either way. Silica's is 9.9 eV against a measured 8.9 (Afanas'ev and Stesmans, 2000), and MgO's barriers on GaN are 2.3 eV for holes and 0.1 for electrons, against a measured 1.2 and 2.8 (Supardan and colleagues, 2019)."], "quench_ps": 13.8, "partly_crystallised": false, "strongest_bragg_peak_of_the_cations": 0.214, "barriers_ev": {"electrons": 1.012, "holes": 1.136}, "r2scan_gap_at_one_k_point_ev": 0.026, "largest_force_left_ev_angstrom": 0.082, "structure_from_learned_potential": {"lattice_angstrom": [[9.567, 5.524, 0.0], [-9.567, 5.524, 0.0], [0.0, 0.0, 49.835]], "sites_fractional": [["Ga", 0.0009, 0.5035, 0.5633], ["Ga", 0.173, 0.8519, 0.5629], ["Ga", 0.9989, 0.9992, 0.5623], ["Ga", 0.1645, 0.3353, 0.5623], ["Ga", 0.3358, 0.6702, 0.5629], ["Ga", 0.3123, 0.1424, 0.5649], ["Ga", 0.4947, 0.4986, 0.5643], ["Ga", 0.6669, 0.8335, 0.563], ["Ga", 0.4959, 0.9943, 0.5622], ["Ga", 0.6645, 0.3327, 0.5626], ["Ga", 0.8393, 0.6703, 0.5637], ["Ga", 0.8336, 0.1662, 0.5626], ["N", 0.1683, 0.6752, 0.5515], ["N", 0.3401, 0.003, 0.5469], ["N", 0.1634, 0.1692, 0.5501], ["N", 0.3315, 0.5023, 0.5496], ["N", 0.5015, 0.8314, 0.5492], ["N", 0.489, 0.3247, 0.5531], ["N", 0.6664, 0.6629, 0.5515], ["N", 0.8322, 0.9996, 0.5486], ["N", 0.6644, 0.1653, 0.5509], ["N", 0.8318, 0.4999, 0.5501], ["N", 0.9984, 0.8339, 0.5484], ["N", 0.9988, 0.3357, 0.5499], ["Ga", 0.1672, 0.6686, 0.5118], ["Ga", 0.3339, 0.0004, 0.5097], ["Ga", 0.1664, 0.1666, 0.5112], ["Ga", 0.3333, 0.5006, 0.511], ["Ga", 0.5004, 0.8332, 0.5108], ["Ga", 0.4973, 0.3312, 0.5124], ["Ga", 0.6671, 0.6664, 0.5119], ["Ga", 0.8333, 0.9998, 0.5107], ["Ga", 0.6661, 0.1659, 0.5114], ["Ga", 0.8336, 0.5006, 0.5112], ["Ga", 0.9998, 0.8334, 0.5105], ["Ga", 0.9998, 0.3334, 0.511], ["N", 0.0, 0.5, 0.498], ["N", 0.1667, 0.8333, 0.498], ["N", 0.0, 0.0, 0.498], ["N", 0.1667, 0.3333, 0.498], ["N", 0.3333, 0.6667, 0.498], ["N", 0.3333, 0.1667, 0.498], ["N", 0.5, 0.5, 0.498], ["N", 0.6667, 0.8333, 0.498], ["N", 0.5, 0.0, 0.498], ["N", 0.6667, 0.3333, 0.498], ["N", 0.8333, 0.6667, 0.498], ["N", 0.8333, 0.1667, 0.498], ["Ga", 0.0, 0.5, 0.4588], ["Ga", 0.1667, 0.8333, 0.4588], ["Ga", 0.0, 0.0, 0.4588], ["Ga", 0.1667, 0.3333, 0.4588], ["Ga", 0.3333, 0.6667, 0.4588], ["Ga", 0.3333, 0.1667, 0.4588], ["Ga", 0.5, 0.5, 0.4588], ["Ga", 0.6667, 0.8333, 0.4588], ["Ga", 0.5, 0.0, 0.4588], ["Ga", 0.6667, 0.3333, 0.4588], ["Ga", 0.8333, 0.6667, 0.4588], ["Ga", 0.8333, 0.1667, 0.4588], ["N", 0.1667, 0.6667, 0.4459], ["N", 0.3333, 1.0, 0.4459], ["N", 0.1667, 0.1667, 0.4459], ["N", 0.3333, 0.5, 0.4459], ["N", 0.5, 0.8333, 0.4459], ["N", 0.5, 0.3333, 0.4459], ["N", 0.6667, 0.6667, 0.4459], ["N", 0.8333, 1.0, 0.4459], ["N", 0.6667, 0.1667, 0.4459], ["N", 0.8333, 0.5, 0.4459], ["N", 0.0, 0.8333, 0.4459], ["N", 1.0, 0.3333, 0.4459], ["Ga", 0.1667, 0.6667, 0.4067], ["Ga", 0.3333, 1.0, 0.4067], ["Ga", 0.1667, 0.1667, 0.4067], ["Ga", 0.3333, 0.5, 0.4067], ["Ga", 0.5, 0.8333, 0.4067], ["Ga", 0.5, 0.3333, 0.4067], ["Ga", 0.6667, 0.6667, 0.4067], ["Ga", 0.8333, 1.0, 0.4067], ["Ga", 0.6667, 0.1667, 0.4067], ["Ga", 0.8333, 0.5, 0.4067], ["Ga", 0.0, 0.8333, 0.4067], ["Ga", 1.0, 0.3333, 0.4067], ["N", 0.0, 0.5, 0.3938], ["N", 0.1667, 0.8333, 0.3938], ["N", 0.0, 0.0, 0.3938], ["N", 0.1667, 0.3333, 0.3938], ["N", 0.3333, 0.6667, 0.3938], ["N", 0.3333, 0.1667, 0.3938], ["N", 0.5, 0.5, 0.3938], ["N", 0.6667, 0.8333, 0.3938], ["N", 0.5, 0.0, 0.3938], ["N", 0.6667, 0.3333, 0.3938], ["N", 0.8333, 0.6667, 0.3938], ["N", 0.8333, 0.1667, 0.3938], ["Ga", 0.0, 0.5, 0.3545], ["Ga", 0.1667, 0.8333, 0.3545], ["Ga", 0.0, 0.0, 0.3545], ["Ga", 0.1667, 0.3333, 0.3545], ["Ga", 0.3333, 0.6667, 0.3545], ["Ga", 0.3333, 0.1667, 0.3545], ["Ga", 0.5, 0.5, 0.3545], ["Ga", 0.6667, 0.8333, 0.3545], ["Ga", 0.5, 0.0, 0.3545], ["Ga", 0.6667, 0.3333, 0.3545], ["Ga", 0.8333, 0.6667, 0.3545], ["Ga", 0.8333, 0.1667, 0.3545], ["N", 0.1667, 0.6667, 0.3417], ["N", 0.3333, 1.0, 0.3417], ["N", 0.1667, 0.1667, 0.3417], ["N", 0.3333, 0.5, 0.3417], ["N", 0.5, 0.8333, 0.3417], ["N", 0.5, 0.3333, 0.3417], ["N", 0.6667, 0.6667, 0.3417], ["N", 0.8333, 1.0, 0.3417], ["N", 0.6667, 0.1667, 0.3417], ["N", 0.8333, 0.5, 0.3417], ["N", 0.0, 0.8333, 0.3417], ["N", 1.0, 0.3333, 0.3417], ["H", 0.3333, 1.0, 0.3212], ["H", 0.1667, 0.1667, 0.3212], ["H", 0.3333, 0.5, 0.3212], ["H", 0.5, 0.8333, 0.3212], ["H", 0.6667, 0.6667, 0.3212], ["H", 0.6667, 0.1667, 0.3212], ["H", 0.8333, 0.5, 0.3212], ["H", 0.0, 0.8333, 0.3212], ["H", 1.0, 0.3333, 0.3212], ["Ga", 0.0017, 0.5022, 0.0011], ["Ga", 0.1695, 0.8334, 0.0008], ["Ga", 1.0, 0.0012, 0.0022], ["Ga", 0.1676, 0.335, 0.0011], ["Ga", 0.3334, 0.6681, 0.0012], ["Ga", 0.3258, 0.1641, 0.9971], ["Ga", 0.4984, 0.4976, 0.0005], ["Ga", 0.6657, 0.8281, 0.0025], ["Ga", 0.4999, 0.0017, 0.9987], ["Ga", 0.6627, 0.3342, 0.9996], ["Ga", 0.8433, 0.6675, 0.9962], ["Ga", 0.8327, 0.1681, 0.0008], ["N", 0.1678, 0.6677, 0.0144], ["N", 0.3353, 0.004, 0.012], ["N", 0.1665, 0.1682, 0.0133], ["N", 0.3341, 0.5006, 0.0141], ["N", 0.5017, 0.8371, 0.013], ["N", 0.493, 0.3283, 0.0129], ["N", 0.6725, 0.6625, 0.0122], ["N", 0.8309, 0.9994, 0.0137], ["N", 0.6655, 0.1681, 0.0122], ["N", 0.8325, 0.4991, 0.012], ["N", 0.0008, 0.834, 0.0129], ["N", 0.9985, 0.3327, 0.0133], ["Ga", 0.167, 0.6669, 0.0527], ["Ga", 0.334, 0.0014, 0.0514], ["Ga", 0.168, 0.1673, 0.0522], ["Ga", 0.3338, 0.5001, 0.0525], ["Ga", 0.4999, 0.8343, 0.0521], ["Ga", 0.4984, 0.332, 0.0517], ["Ga", 0.6682, 0.6652, 0.0516], ["Ga", 0.8332, 0.0002, 0.0525], ["Ga", 0.6661, 0.1669, 0.0516], ["Ga", 0.8329, 0.5003, 0.0514], ["Ga", 0.9994, 0.8323, 0.0519], ["Ga", 0.9999, 0.3334, 0.0522], ["N", 0.0, 0.5, 0.065], ["N", 0.1667, 0.8333, 0.065], ["N", 0.0, 0.0, 0.065], ["N", 0.1667, 0.3333, 0.065], ["N", 0.3333, 0.6667, 0.065], ["N", 0.3333, 0.1667, 0.065], ["N", 0.5, 0.5, 0.065], ["N", 0.6667, 0.8333, 0.065], ["N", 0.5, 0.0, 0.065], ["N", 0.6667, 0.3333, 0.065], ["N", 0.8333, 0.6667, 0.065], ["N", 0.8333, 0.1667, 0.065], ["Ga", 0.0, 0.5, 0.1042], ["Ga", 0.1667, 0.8333, 0.1042], ["Ga", 0.0, 0.0, 0.1042], ["Ga", 0.1667, 0.3333, 0.1042], ["Ga", 0.3333, 0.6667, 0.1042], ["Ga", 0.3333, 0.1667, 0.1042], ["Ga", 0.5, 0.5, 0.1042], ["Ga", 0.6667, 0.8333, 0.1042], ["Ga", 0.5, 0.0, 0.1042], ["Ga", 0.6667, 0.3333, 0.1042], ["Ga", 0.8333, 0.6667, 0.1042], ["Ga", 0.8333, 0.1667, 0.1042], ["N", 0.1667, 0.6667, 0.1171], ["N", 0.3333, 1.0, 0.1171], ["N", 0.1667, 0.1667, 0.1171], ["N", 0.3333, 0.5, 0.1171], ["N", 0.5, 0.8333, 0.1171], ["N", 0.5, 0.3333, 0.1171], ["N", 0.6667, 0.6667, 0.1171], ["N", 0.8333, 1.0, 0.1171], ["N", 0.6667, 0.1667, 0.1171], ["N", 0.8333, 0.5, 0.1171], ["N", 0.0, 0.8333, 0.1171], ["N", 1.0, 0.3333, 0.1171], ["Ga", 0.1667, 0.6667, 0.1563], ["Ga", 0.3333, 1.0, 0.1563], ["Ga", 0.1667, 0.1667, 0.1563], ["Ga", 0.3333, 0.5, 0.1563], ["Ga", 0.5, 0.8333, 0.1563], ["Ga", 0.5, 0.3333, 0.1563], ["Ga", 0.6667, 0.6667, 0.1563], ["Ga", 0.8333, 1.0, 0.1563], ["Ga", 0.6667, 0.1667, 0.1563], ["Ga", 0.8333, 0.5, 0.1563], ["Ga", 0.0, 0.8333, 0.1563], ["Ga", 1.0, 0.3333, 0.1563], ["N", 0.0, 0.5, 0.1692], ["N", 0.1667, 0.8333, 0.1692], ["N", 0.0, 0.0, 0.1692], ["N", 0.1667, 0.3333, 0.1692], ["N", 0.3333, 0.6667, 0.1692], ["N", 0.3333, 0.1667, 0.1692], ["N", 0.5, 0.5, 0.1692], ["N", 0.6667, 0.8333, 0.1692], ["N", 0.5, 0.0, 0.1692], ["N", 0.6667, 0.3333, 0.1692], ["N", 0.8333, 0.6667, 0.1692], ["N", 0.8333, 0.1667, 0.1692], ["Ga", 0.0, 0.5, 0.2085], ["Ga", 0.1667, 0.8333, 0.2085], ["Ga", 0.0, 0.0, 0.2085], ["Ga", 0.1667, 0.3333, 0.2085], ["Ga", 0.3333, 0.6667, 0.2085], ["Ga", 0.3333, 0.1667, 0.2085], ["Ga", 0.5, 0.5, 0.2085], ["Ga", 0.6667, 0.8333, 0.2085], ["Ga", 0.5, 0.0, 0.2085], ["Ga", 0.6667, 0.3333, 0.2085], ["Ga", 0.8333, 0.6667, 0.2085], ["Ga", 0.8333, 0.1667, 0.2085], ["N", 0.1667, 0.6667, 0.2213], ["N", 0.3333, 1.0, 0.2213], ["N", 0.1667, 0.1667, 0.2213], ["N", 0.3333, 0.5, 0.2213], ["N", 0.5, 0.8333, 0.2213], ["N", 0.5, 0.3333, 0.2213], ["N", 0.6667, 0.6667, 0.2213], ["N", 0.8333, 1.0, 0.2213], ["N", 0.6667, 0.1667, 0.2213], ["N", 0.8333, 0.5, 0.2213], ["N", 0.0, 0.8333, 0.2213], ["N", 1.0, 0.3333, 0.2213], ["H", 0.3333, 1.0, 0.2418], ["H", 0.1667, 0.1667, 0.2418], ["H", 0.3333, 0.5, 0.2418], ["H", 0.5, 0.8333, 0.2418], ["H", 0.6667, 0.6667, 0.2418], ["H", 0.6667, 0.1667, 0.2418], ["H", 0.8333, 0.5, 0.2418], ["H", 0.0, 0.8333, 0.2418], ["H", 1.0, 0.3333, 0.2418], ["O", 0.6902, 0.3552, 0.5995], ["O", 0.0104, 0.9031, 0.6482], ["O", 0.9517, 0.9796, 0.5986], ["Nb", 0.316, 0.4805, 0.6225], ["O", 0.6721, 0.1347, 0.8876], ["N", 0.8834, 0.0949, 0.7822], ["O", 0.9377, 0.5288, 0.6448], ["Nb", 0.4792, 0.3243, 0.9436], ["N", 0.6822, 0.9132, 0.6872], ["Si", 0.3749, 0.3273, 0.6775], ["O", 0.2604, 0.6634, 0.8784], ["N", 0.4907, 0.4915, 0.9622], ["Nb", 0.1746, 0.6853, 0.8346], ["Nb", 0.9441, 0.2659, 0.7687], ["N", 0.3497, 0.6596, 0.9641], ["O", 0.753, 0.1305, 0.837], ["O", 0.0439, 0.1991, 0.8257], ["Nb", 0.4944, 0.6456, 0.9443], ["O", 0.0507, 0.9983, 0.7967], ["Si", 0.8542, 0.8932, 0.8581], ["N", 0.1927, 0.9918, 0.591], ["O", 0.3237, 0.3597, 0.6491], ["O", 0.3279, 0.8664, 0.8229], ["Nb", 0.69, 0.2362, 0.8148], ["O", 0.1763, 0.8235, 0.8692], ["Nb", 0.1581, 0.4071, 0.8245], ["O", 0.4768, 0.6051, 0.8707], ["N", 0.2957, 0.1713, 0.9577], ["O", 0.3492, 0.6784, 0.6007], ["O", 0.9015, 0.674, 0.9609], ["O", 0.5727, 0.3175, 0.8111], ["Si", 0.2201, 0.7662, 0.8958], ["O", 0.3397, 0.3921, 0.8174], ["Nb", 0.842, 0.9198, 0.6736], ["O", 0.6597, 0.5227, 0.6404], ["O", 0.1615, 0.3515, 0.9642], ["O", 0.942, 0.2223, 0.8771], ["O", 0.7284, 0.331, 0.8505], ["O", 0.6572, 0.2716, 0.6557], ["O", 0.0021, 0.4871, 0.5993], ["O", 0.7615, 0.7168, 0.676], ["O", 0.1522, 0.2346, 0.911], ["O", 0.9242, 0.0307, 0.9189], ["O", 0.6292, 0.3363, 0.9636], ["O", 0.5438, 0.2016, 0.9181], ["O", 0.248, 0.068, 0.9041], ["Si", 0.6157, 0.5923, 0.6651], ["Nb", 0.2212, 0.0373, 0.8689], ["O", 0.9878, 0.0469, 0.6952], ["O", 0.3167, 0.0986, 0.8139], ["O", 0.6432, 0.6808, 0.9159], ["Si", 0.0826, 0.3093, 0.8937], ["O", 0.5116, 0.6479, 0.6543], ["Nb", 0.0536, 0.8607, 0.6159], ["O", 0.9908, 0.0223, 0.9657], ["O", 0.8234, 0.1475, 0.9633], ["O", 0.4091, 0.1995, 0.6738], ["O", 0.1052, 0.3912, 0.7874], ["O", 0.0618, 0.4102, 0.9142], ["O", 0.5241, 0.4647, 0.6856], ["O", 0.0387, 0.5208, 0.965], ["Nb", 0.4121, 0.2924, 0.8317], ["Si", 0.3311, 0.563, 0.8847], ["O", 0.0466, 0.4676, 0.8399], ["O", 0.0532, 0.6825, 0.813], ["Si", 0.7819, 0.1122, 0.8685], ["O", 0.437, 0.1432, 0.8631], ["O", 0.5403, 0.4086, 0.8591], ["O", 0.8975, 0.6995, 0.5993], ["O", 0.427, 0.9468, 0.5961], ["Nb", 0.6317, 0.5829, 0.8853], ["O", 0.6436, 0.9441, 0.924], ["Si", 0.3735, 0.9944, 0.8031], ["O", 0.0697, 0.9775, 0.7394], ["Si", 0.5284, 0.1532, 0.6752], ["O", 0.4248, 0.8544, 0.6441], ["N", 0.1679, 0.7554, 0.6201], ["O", 0.8068, 0.3121, 0.7851], ["O", 0.1878, 0.355, 0.5992], ["N", 0.0088, 0.2502, 0.7329], ["O", 0.6752, 0.8143, 0.9649], ["Nb", 0.8065, 0.9912, 0.9465], ["O", 0.0443, 0.8848, 0.9282], ["O", 0.842, 0.9212, 0.8265], ["O", 0.6776, 0.8638, 0.599], ["O", 0.1835, 0.5293, 0.6391], ["O", 0.3663, 0.8898, 0.9084], ["Si", 0.8202, 0.9988, 0.6093], ["O", 0.2984, 0.96, 0.7733], ["Nb", 0.4955, 0.7981, 0.674], ["Si", 0.0793, 0.5774, 0.6259], ["O", 0.0198, 0.9566, 0.8652], ["O", 0.5033, 0.0139, 0.9609], ["O", 0.5416, 0.0712, 0.7998], ["O", 0.2442, 0.2147, 0.7561], ["O", 0.7695, 0.9605, 0.8727], ["Nb", 0.1092, 0.1678, 0.7234], ["O", 0.1813, 0.8331, 0.9648], ["O", 0.246, 0.2023, 0.8557], ["O", 0.4661, 0.5113, 0.6003], ["O", 0.2581, 0.2892, 0.7], ["N", 0.3454, 0.5632, 0.9181], ["Nb", 0.5305, 0.0261, 0.9246], ["O", 0.831, 0.0042, 0.6415], ["O", 0.2078, 0.412, 0.8718], ["O", 0.7274, 0.4782, 0.8936], ["O", 0.8364, 0.1438, 0.5985], ["O", 0.7727, 0.7268, 0.8646], ["O", 0.283, 0.6044, 0.8204], ["Nb", 0.1781, 0.0376, 0.7696], ["Si", 0.0494, 0.7602, 0.9449], ["Nb", 0.1254, 0.0813, 0.9336], ["O", 0.4814, 0.3922, 0.9099], ["Nb", 0.6146, 0.2936, 0.8799], ["O", 0.1061, 0.6926, 0.9199], ["Si", 0.3448, 0.8147, 0.6155], ["Nb", 0.1721, 0.5012, 0.9459], ["O", 0.3792, 0.7259, 0.6999], ["Si", 0.95, 0.0553, 0.8092], ["Nb", 0.7518, 0.426, 0.6327]]}, "structure_after_r2scan": {"lattice_angstrom": [[9.567, 5.524, 0.0], [-9.567, 5.524, 0.0], [0.0, 0.0, 49.835]], "sites_fractional": [["Ga", 0.9983, 0.5011, 0.5643], ["Ga", 0.1745, 0.8491, 0.5626], ["Ga", 0.9962, 0.998, 0.5612], ["Ga", 0.1658, 0.3354, 0.5623], ["Ga", 0.3369, 0.6694, 0.5626], ["Ga", 0.3164, 0.145, 0.5644], ["Ga", 0.4956, 0.4983, 0.564], ["Ga", 0.6666, 0.8329, 0.5629], ["Ga", 0.4978, 0.9957, 0.5619], ["Ga", 0.6643, 0.3328, 0.5617], ["Ga", 0.8371, 0.6665, 0.5637], ["Ga", 0.8347, 0.166, 0.5626], ["N", 0.1671, 0.6717, 0.5521], ["N", 0.34, 0.0017, 0.547], ["N", 0.1633, 0.1673, 0.5504], ["N", 0.3324, 0.5019, 0.5496], ["N", 0.502, 0.8318, 0.5493], ["N", 0.4889, 0.325, 0.5525], ["N", 0.6672, 0.6633, 0.5516], ["N", 0.8316, 0.9989, 0.5485], ["N", 0.6661, 0.1656, 0.551], ["N", 0.8336, 0.5003, 0.5498], ["N", 0.9986, 0.832, 0.5493], ["N", 0.9997, 0.3365, 0.5504], ["Ga", 0.1667, 0.6675, 0.5118], ["Ga", 0.3341, 0.0004, 0.5095], ["Ga", 0.1667, 0.1669, 0.5109], ["Ga", 0.3335, 0.5006, 0.5108], ["Ga", 0.5005, 0.8332, 0.5106], ["Ga", 0.4972, 0.3316, 0.512], ["Ga", 0.6672, 0.6664, 0.5117], ["Ga", 0.8329, 0.9997, 0.5103], ["Ga", 0.6664, 0.166, 0.5112], ["Ga", 0.8342, 0.5009, 0.5109], ["Ga", 0.9997, 0.8327, 0.5106], ["Ga", 0.9999, 0.334, 0.5112], ["N", 0.0, 0.5, 0.498], ["N", 0.1667, 0.8333, 0.498], ["N", 0.0, 0.0, 0.498], ["N", 0.1667, 0.3333, 0.498], ["N", 0.3333, 0.6667, 0.498], ["N", 0.3333, 0.1667, 0.498], ["N", 0.5, 0.5, 0.498], ["N", 0.6667, 0.8333, 0.498], ["N", 0.5, 0.0, 0.498], ["N", 0.6667, 0.3333, 0.498], ["N", 0.8333, 0.6667, 0.498], ["N", 0.8333, 0.1667, 0.498], ["Ga", 0.0, 0.5, 0.4588], ["Ga", 0.1667, 0.8333, 0.4588], ["Ga", 0.0, 0.0, 0.4588], ["Ga", 0.1667, 0.3333, 0.4588], ["Ga", 0.3333, 0.6667, 0.4588], ["Ga", 0.3333, 0.1667, 0.4588], ["Ga", 0.5, 0.5, 0.4588], ["Ga", 0.6667, 0.8333, 0.4588], ["Ga", 0.5, 0.0, 0.4588], ["Ga", 0.6667, 0.3333, 0.4588], ["Ga", 0.8333, 0.6667, 0.4588], ["Ga", 0.8333, 0.1667, 0.4588], ["N", 0.1667, 0.6667, 0.4459], ["N", 0.3333, 1.0, 0.4459], ["N", 0.1667, 0.1667, 0.4459], ["N", 0.3333, 0.5, 0.4459], ["N", 0.5, 0.8333, 0.4459], ["N", 0.5, 0.3333, 0.4459], ["N", 0.6667, 0.6667, 0.4459], ["N", 0.8333, 1.0, 0.4459], ["N", 0.6667, 0.1667, 0.4459], ["N", 0.8333, 0.5, 0.4459], ["N", 0.0, 0.8333, 0.4459], ["N", 1.0, 0.3333, 0.4459], ["Ga", 0.1667, 0.6667, 0.4067], ["Ga", 0.3333, 1.0, 0.4067], ["Ga", 0.1667, 0.1667, 0.4067], ["Ga", 0.3333, 0.5, 0.4067], ["Ga", 0.5, 0.8333, 0.4067], ["Ga", 0.5, 0.3333, 0.4067], ["Ga", 0.6667, 0.6667, 0.4067], ["Ga", 0.8333, 1.0, 0.4067], ["Ga", 0.6667, 0.1667, 0.4067], ["Ga", 0.8333, 0.5, 0.4067], ["Ga", 0.0, 0.8333, 0.4067], ["Ga", 1.0, 0.3333, 0.4067], ["N", 0.0, 0.5, 0.3938], ["N", 0.1667, 0.8333, 0.3938], ["N", 0.0, 0.0, 0.3938], ["N", 0.1667, 0.3333, 0.3938], ["N", 0.3333, 0.6667, 0.3938], ["N", 0.3333, 0.1667, 0.3938], ["N", 0.5, 0.5, 0.3938], ["N", 0.6667, 0.8333, 0.3938], ["N", 0.5, 0.0, 0.3938], ["N", 0.6667, 0.3333, 0.3938], ["N", 0.8333, 0.6667, 0.3938], ["N", 0.8333, 0.1667, 0.3938], ["Ga", 0.0, 0.5, 0.3545], ["Ga", 0.1667, 0.8333, 0.3545], ["Ga", 0.0, 0.0, 0.3545], ["Ga", 0.1667, 0.3333, 0.3545], ["Ga", 0.3333, 0.6667, 0.3545], ["Ga", 0.3333, 0.1667, 0.3545], ["Ga", 0.5, 0.5, 0.3545], ["Ga", 0.6667, 0.8333, 0.3545], ["Ga", 0.5, 0.0, 0.3545], ["Ga", 0.6667, 0.3333, 0.3545], ["Ga", 0.8333, 0.6667, 0.3545], ["Ga", 0.8333, 0.1667, 0.3545], ["N", 0.1667, 0.6667, 0.3417], ["N", 0.3333, 1.0, 0.3417], ["N", 0.1667, 0.1667, 0.3417], ["N", 0.3333, 0.5, 0.3417], ["N", 0.5, 0.8333, 0.3417], ["N", 0.5, 0.3333, 0.3417], ["N", 0.6667, 0.6667, 0.3417], ["N", 0.8333, 1.0, 0.3417], ["N", 0.6667, 0.1667, 0.3417], ["N", 0.8333, 0.5, 0.3417], ["N", 0.0, 0.8333, 0.3417], ["N", 1.0, 0.3333, 0.3417], ["H", 0.3333, 1.0, 0.3212], ["H", 0.1667, 0.1667, 0.3212], ["H", 0.3333, 0.5, 0.3212], ["H", 0.5, 0.8333, 0.3212], ["H", 0.6667, 0.6667, 0.3212], ["H", 0.6667, 0.1667, 0.3212], ["H", 0.8333, 0.5, 0.3212], ["H", 0.0, 0.8333, 0.3212], ["H", 1.0, 0.3333, 0.3212], ["Ga", 0.0033, 0.5025, 0.001], ["Ga", 0.1708, 0.8338, 0.001], ["Ga", 0.0009, 0.0013, 0.0021], ["Ga", 0.1679, 0.3352, 0.0013], ["Ga", 0.3349, 0.6685, 0.0012], ["Ga", 0.3269, 0.1651, 0.9972], ["Ga", 0.4999, 0.4975, 0.0011], ["Ga", 0.666, 0.8276, 0.0024], ["Ga", 0.5007, 0.0031, 0.9986], ["Ga", 0.6631, 0.3346, 0.9996], ["Ga", 0.8456, 0.6686, 0.9964], ["Ga", 0.8331, 0.1672, 0.0008], ["N", 0.1694, 0.6679, 0.0143], ["N", 0.3363, 0.0046, 0.012], ["N", 0.167, 0.1684, 0.0132], ["N", 0.3348, 0.5003, 0.0142], ["N", 0.5028, 0.8382, 0.0128], ["N", 0.494, 0.3281, 0.0131], ["N", 0.6741, 0.6633, 0.0123], ["N", 0.8315, 0.9988, 0.0135], ["N", 0.6666, 0.1687, 0.0121], ["N", 0.8338, 0.4996, 0.0118], ["N", 0.0026, 0.8347, 0.0129], ["N", 0.9989, 0.3326, 0.0132], ["Ga", 0.1671, 0.6669, 0.0527], ["Ga", 0.3342, 0.0016, 0.0514], ["Ga", 0.168, 0.1674, 0.0522], ["Ga", 0.3336, 0.5001, 0.0526], ["Ga", 0.5, 0.8346, 0.0521], ["Ga", 0.4984, 0.3318, 0.0518], ["Ga", 0.6685, 0.6655, 0.0517], ["Ga", 0.8332, 0.0001, 0.0525], ["Ga", 0.6662, 0.167, 0.0516], ["Ga", 0.833, 0.5004, 0.0514], ["Ga", 0.9996, 0.8324, 0.0519], ["Ga", 0.9999, 0.3334, 0.0522], ["N", 0.0, 0.5, 0.065], ["N", 0.1667, 0.8333, 0.065], ["N", 0.0, 0.0, 0.065], ["N", 0.1667, 0.3333, 0.065], ["N", 0.3333, 0.6667, 0.065], ["N", 0.3333, 0.1667, 0.065], ["N", 0.5, 0.5, 0.065], ["N", 0.6667, 0.8333, 0.065], ["N", 0.5, 0.0, 0.065], ["N", 0.6667, 0.3333, 0.065], ["N", 0.8333, 0.6667, 0.065], ["N", 0.8333, 0.1667, 0.065], ["Ga", 0.0, 0.5, 0.1042], ["Ga", 0.1667, 0.8333, 0.1042], ["Ga", 0.0, 0.0, 0.1042], ["Ga", 0.1667, 0.3333, 0.1042], ["Ga", 0.3333, 0.6667, 0.1042], ["Ga", 0.3333, 0.1667, 0.1042], ["Ga", 0.5, 0.5, 0.1042], ["Ga", 0.6667, 0.8333, 0.1042], ["Ga", 0.5, 0.0, 0.1042], ["Ga", 0.6667, 0.3333, 0.1042], ["Ga", 0.8333, 0.6667, 0.1042], ["Ga", 0.8333, 0.1667, 0.1042], ["N", 0.1667, 0.6667, 0.1171], ["N", 0.3333, 1.0, 0.1171], ["N", 0.1667, 0.1667, 0.1171], ["N", 0.3333, 0.5, 0.1171], ["N", 0.5, 0.8333, 0.1171], ["N", 0.5, 0.3333, 0.1171], ["N", 0.6667, 0.6667, 0.1171], ["N", 0.8333, 1.0, 0.1171], ["N", 0.6667, 0.1667, 0.1171], ["N", 0.8333, 0.5, 0.1171], ["N", 0.0, 0.8333, 0.1171], ["N", 1.0, 0.3333, 0.1171], ["Ga", 0.1667, 0.6667, 0.1563], ["Ga", 0.3333, 1.0, 0.1563], ["Ga", 0.1667, 0.1667, 0.1563], ["Ga", 0.3333, 0.5, 0.1563], ["Ga", 0.5, 0.8333, 0.1563], ["Ga", 0.5, 0.3333, 0.1563], ["Ga", 0.6667, 0.6667, 0.1563], ["Ga", 0.8333, 1.0, 0.1563], ["Ga", 0.6667, 0.1667, 0.1563], ["Ga", 0.8333, 0.5, 0.1563], ["Ga", 0.0, 0.8333, 0.1563], ["Ga", 1.0, 0.3333, 0.1563], ["N", 0.0, 0.5, 0.1692], ["N", 0.1667, 0.8333, 0.1692], ["N", 0.0, 0.0, 0.1692], ["N", 0.1667, 0.3333, 0.1692], ["N", 0.3333, 0.6667, 0.1692], ["N", 0.3333, 0.1667, 0.1692], ["N", 0.5, 0.5, 0.1692], ["N", 0.6667, 0.8333, 0.1692], ["N", 0.5, 0.0, 0.1692], ["N", 0.6667, 0.3333, 0.1692], ["N", 0.8333, 0.6667, 0.1692], ["N", 0.8333, 0.1667, 0.1692], ["Ga", 0.0, 0.5, 0.2085], ["Ga", 0.1667, 0.8333, 0.2085], ["Ga", 0.0, 0.0, 0.2085], ["Ga", 0.1667, 0.3333, 0.2085], ["Ga", 0.3333, 0.6667, 0.2085], ["Ga", 0.3333, 0.1667, 0.2085], ["Ga", 0.5, 0.5, 0.2085], ["Ga", 0.6667, 0.8333, 0.2085], ["Ga", 0.5, 0.0, 0.2085], ["Ga", 0.6667, 0.3333, 0.2085], ["Ga", 0.8333, 0.6667, 0.2085], ["Ga", 0.8333, 0.1667, 0.2085], ["N", 0.1667, 0.6667, 0.2213], ["N", 0.3333, 1.0, 0.2213], ["N", 0.1667, 0.1667, 0.2213], ["N", 0.3333, 0.5, 0.2213], ["N", 0.5, 0.8333, 0.2213], ["N", 0.5, 0.3333, 0.2213], ["N", 0.6667, 0.6667, 0.2213], ["N", 0.8333, 1.0, 0.2213], ["N", 0.6667, 0.1667, 0.2213], ["N", 0.8333, 0.5, 0.2213], ["N", 0.0, 0.8333, 0.2213], ["N", 1.0, 0.3333, 0.2213], ["H", 0.3333, 1.0, 0.2418], ["H", 0.1667, 0.1667, 0.2418], ["H", 0.3333, 0.5, 0.2418], ["H", 0.5, 0.8333, 0.2418], ["H", 0.6667, 0.6667, 0.2418], ["H", 0.6667, 0.1667, 0.2418], ["H", 0.8333, 0.5, 0.2418], ["H", 0.0, 0.8333, 0.2418], ["H", 1.0, 0.3333, 0.2418], ["O", 0.6866, 0.3722, 0.5976], ["O", 0.012, 0.8934, 0.6482], ["O", 0.9558, 0.9704, 0.5983], ["Nb", 0.319, 0.4843, 0.622], ["O", 0.6694, 0.1277, 0.887], ["N", 0.9026, 0.1033, 0.7828], ["O", 0.9573, 0.5674, 0.6466], ["Nb", 0.4784, 0.3203, 0.9428], ["N", 0.6836, 0.9258, 0.687], ["Si", 0.386, 0.3213, 0.6744], ["O", 0.2642, 0.6638, 0.8779], ["N", 0.4931, 0.489, 0.9631], ["Nb", 0.1862, 0.6952, 0.8336], ["Nb", 0.9606, 0.2713, 0.7676], ["N", 0.3539, 0.6523, 0.9644], ["O", 0.7557, 0.1261, 0.8364], ["O", 0.0524, 0.2105, 0.8265], ["Nb", 0.4981, 0.6376, 0.9437], ["O", 0.0761, 0.015, 0.7984], ["Si", 0.8593, 0.8915, 0.8589], ["N", 0.2005, 0.9943, 0.5916], ["O", 0.324, 0.3605, 0.6483], ["O", 0.3396, 0.8829, 0.8241], ["Nb", 0.7035, 0.2382, 0.8135], ["O", 0.178, 0.8228, 0.8696], ["Nb", 0.1705, 0.417, 0.8241], ["O", 0.4777, 0.6021, 0.8708], ["N", 0.2969, 0.1721, 0.9579], ["O", 0.3577, 0.6845, 0.6005], ["O", 0.9063, 0.6792, 0.9608], ["O", 0.591, 0.3229, 0.8115], ["Si", 0.2224, 0.7631, 0.8958], ["O", 0.3517, 0.3999, 0.8179], ["Nb", 0.8401, 0.9206, 0.6747], ["O", 0.672, 0.547, 0.6389], ["O", 0.1625, 0.3497, 0.9641], ["O", 0.9396, 0.2196, 0.8769], ["O", 0.7399, 0.3312, 0.8502], ["O", 0.7002, 0.3192, 0.6507], ["O", 0.9793, 0.49, 0.6018], ["O", 0.7554, 0.7199, 0.6788], ["O", 0.1474, 0.2313, 0.9106], ["O", 0.9229, 0.0224, 0.9186], ["O", 0.6274, 0.3353, 0.9637], ["O", 0.5434, 0.2042, 0.9172], ["O", 0.259, 0.0828, 0.9039], ["Si", 0.6176, 0.5958, 0.6648], ["Nb", 0.2238, 0.0326, 0.8695], ["O", 0.9887, 0.0376, 0.6964], ["O", 0.3429, 0.1152, 0.807], ["O", 0.6492, 0.6855, 0.9155], ["Si", 0.0811, 0.308, 0.8931], ["O", 0.5091, 0.6487, 0.6551], ["Nb", 0.0488, 0.8563, 0.6158], ["O", 0.9909, 0.0172, 0.9654], ["O", 0.8247, 0.1424, 0.9635], ["O", 0.4352, 0.2081, 0.6661], ["O", 0.1186, 0.3945, 0.7869], ["O", 0.0611, 0.4089, 0.9138], ["O", 0.5284, 0.4614, 0.684], ["O", 0.0436, 0.5238, 0.9651], ["Nb", 0.4199, 0.2921, 0.8299], ["Si", 0.3318, 0.5613, 0.8845], ["O", 0.0587, 0.4786, 0.8392], ["O", 0.0705, 0.6957, 0.8111], ["Si", 0.7808, 0.1068, 0.868], ["O", 0.4404, 0.1376, 0.8617], ["O", 0.5359, 0.4002, 0.8597], ["O", 0.8849, 0.6821, 0.601], ["O", 0.4372, 0.9577, 0.5966], ["Nb", 0.6319, 0.5796, 0.8855], ["O", 0.6448, 0.9471, 0.9243], ["Si", 0.3893, 0.9973, 0.8008], ["O", 0.0705, 0.9723, 0.7412], ["Si", 0.5685, 0.1833, 0.6639], ["O", 0.4202, 0.8551, 0.6442], ["N", 0.1737, 0.7618, 0.6169], ["O", 0.8244, 0.3174, 0.7845], ["O", 0.186, 0.3613, 0.5992], ["N", 0.0316, 0.2508, 0.7331], ["O", 0.6725, 0.8099, 0.9648], ["Nb", 0.8054, 0.9864, 0.9462], ["O", 0.056, 0.8862, 0.9274], ["O", 0.8617, 0.9287, 0.8273], ["O", 0.6836, 0.8642, 0.5991], ["O", 0.1875, 0.5377, 0.6385], ["O", 0.3654, 0.889, 0.9088], ["Si", 0.8271, 0.9976, 0.6093], ["O", 0.3039, 0.9436, 0.7722], ["Nb", 0.4965, 0.8033, 0.6737], ["Si", 0.0838, 0.5879, 0.6265], ["O", 0.0223, 0.9554, 0.8683], ["O", 0.5034, 0.0167, 0.9607], ["O", 0.5575, 0.0741, 0.7976], ["O", 0.265, 0.2071, 0.7544], ["O", 0.7698, 0.956, 0.8726], ["Nb", 0.1236, 0.1582, 0.7231], ["O", 0.1853, 0.8313, 0.965], ["O", 0.2452, 0.1844, 0.8504], ["O", 0.4669, 0.5119, 0.6001], ["O", 0.2722, 0.2606, 0.6979], ["N", 0.3425, 0.5649, 0.918], ["Nb", 0.5307, 0.0277, 0.9244], ["O", 0.8408, 0.0028, 0.6415], ["O", 0.2091, 0.4098, 0.8715], ["O", 0.72, 0.4689, 0.8941], ["O", 0.8495, 0.1442, 0.5984], ["O", 0.7753, 0.7236, 0.8645], ["O", 0.2953, 0.615, 0.8197], ["Nb", 0.1927, 0.0335, 0.7699], ["Si", 0.0545, 0.7594, 0.9448], ["Nb", 0.1238, 0.0793, 0.9331], ["O", 0.4777, 0.4085, 0.9116], ["Nb", 0.6181, 0.287, 0.878], ["O", 0.1085, 0.6891, 0.9199], ["Si", 0.3512, 0.8204, 0.6146], ["Nb", 0.1723, 0.4979, 0.9455], ["O", 0.385, 0.7409, 0.7004], ["Si", 0.9688, 0.0639, 0.8102], ["Nb", 0.7851, 0.4784, 0.6263]]}, "definitions": "The barrier for holes is the channel's valence edge less the insulator's, and that for electrons is the insulator's conduction edge less the channel's. By our own rule, the glass's valence edge passes over one filled level for every 20 anions, which in oxides usually puts it 0.2 to 0.7 eV under the highest, and with nitrogen can put it further. Its conduction edge passes over up to as many empty levels that are spread over fewer than ten atoms.", "run_times": ["r²SCAN and HSE06 on the channel's crystal (4 atoms): 11 s on 16 vCPUs (Intel Xeon).", "melt, quench and vibrations of the glass with PET-MAD, 6 runs (102 atoms): 2,163 to 2,194 s each on 4 vCPUs (AMD EPYC).", "r²SCAN relaxation of the glass in the DFT code, 6 runs (102 atoms): 288 to 821 s each on 16 vCPUs (Intel Xeon).", "levels of the glass in the DFT code, once with HSE06 and twice with dielectric-dependent PBE0, 6 runs (102 atoms): 334 to 805 s each on 16 vCPUs (Intel Xeon).", "melt and quench of the insulator on the channel with PET-MAD, 10 runs (288 atoms): 973 to 1,496 s each on 16 vCPUs (AMD EPYC, Intel Xeon).", "r²SCAN relaxation of the stack in the DFT code, 10 runs (378 atoms): 355 to 1,874 s each on 16 vCPUs (Intel Xeon)."]}